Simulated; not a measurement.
{"material": "amorphous Zr₆₅Ta₂₉La₆ oxide", "family": "amorphous high-κ oxides", "design": {"base": "Zr", "second": "Ta", "second_percent": 29, "third": "La", "third_percent": 6, "fourth": null, "fourth_percent": 0, "nitrogen": 0}, "nominal_atomic_percent": {"La": 1.93, "O": 67.9, "Ta": 9.31, "Zr": 20.87}, "method": "One cell of this glass, which learned potentials quenched from the melt and DFT then relaxed. One cell's values scatter about the glass's. Springs kept the hot anions from pairing. So fast a quench leaves more disorder than a real glass has, and the composition may really crystallise or unmix. VASP then calculated the cells in r²SCAN+rVV10 at one k-point, without spin. A cell counts as relaxed if no force is over 0.15 eV/Å. A learned potential proposes how the ions follow a strain or a field, and directions in which it slides are pinned. That can leave one cell's modulus a fifth too high. The moduli are Voigt's averages, an upper bound. Neighbours are counted within 1.32 times the cation's usual distance to its three nearest anions, and their means are over the cations. The mean bond length averages each kind of bond's median. The formation energy is from the elements' crystals and molecules, whose runs had their own cutoff and k-meshes, with no correction. The electrons' responses are plain r²SCAN's. The spectrum is of independent electrons on a finer mesh, with the empty bands raised by HSE06's shift. Tauc's line is fitted where α is 30,000 to 200,000 per cm, and no gap is given where it ends well below the cells' lowest transitions. The index is at 633 nm, from ε∞ in a finite field, with that spectrum's dispersion.", "check_against_measurements": {"summary": "Against measurements on dense films and bulk glasses of oxides and oxynitrides, this method's mean error, and its root-mean-square error in a change, were: density 1% low and 5% (45 cases); Young's modulus 18% low and 21% (29 cases); index 1% high and 3% (34 cases); dielectric constant κ 3% low and 37% (76 cases); Tauc gap 13% low and 23% (31 cases, and 1 with no value). Over amorphous materials of all sorts, they were 1% high and 2% for 50 bond lengths, and 1% high and 13% for 53 coordination numbers. No formation energy or thermal conductivity was compared.", "properties": {"density": {"bar": "met", "least_change_taken_as_resolved": "12%"}, "Young's modulus": {"bar": "missed, with an error in a change of 21% (23% among films), against a bar of 11% and 64% for predicting no change", "least_change_taken_as_resolved": "26%"}, "refractive index": {"bar": "missed, with an error in a change of 4.1% among films, against a bar of 3.5% and 19% for predicting no change", "least_change_taken_as_resolved": "7%"}, "dielectric constant κ": {"bar": "missed, with an error in a change of 37% (45% among films), against a bar of 15% and 90% for predicting no change", "least_change_taken_as_resolved": "57%"}, "Tauc gap": {"bar": "missed, with an error in a change of 23%, against a bar of 9% and 39% for predicting no change", "least_change_taken_as_resolved": "26%"}, "mean bond length": {"bar": "missed, with an error in a change of 2.7% among films, against a bar of 2% and 22% for predicting no change", "least_change_taken_as_resolved": "4%"}, "mean coordination number": {"bar": "missed, with an error in a change of 13% (15% among films), against a bar of 10% and 69% for predicting no change", "least_change_taken_as_resolved": "17%"}}}, "known_limit": "In the comparison with measurements, five of nine films with much La or Zr had a calculated κ of 1.6 to 1.8 times the measured one, though two of LaLuO₃ had a third too little. So a rise in κ that comes from adding either may not be real.", "atoms_in_the_cell": {"La": 3, "O": 69, "Ta": 9, "Zr": 21}, "density_g_per_cm3": 6.287, "youngs_modulus_gpa": 101.452, "mean_coordination": 6.485, "mean_bond_length_angstrom": 2.138, "formation_energy_ev_per_atom": -3.492, "static_dielectric_constant": 22.149, "refractive_index": 2.149, "tauc_gap_ev": 5.009, "bulk_modulus_gpa": 92.098, "shear_modulus_gpa": 38.534, "electronic_dielectric_constant": 4.454, "hse06_gap_between_levels_at_gamma_ev": 4.919, "failures": [], "structure_from_the_learned_potential": {"cubic_cell_side_angstrom": 11.031, "positions_angstrom": {"La": [[10.693, 8.056, 3.844], [5.855, 9.047, 7.372], [9.813, 2.329, 3.615]], "O": [[1.152, 7.041, 1.641], [3.3, 9.757, 1.555], [0.36, 9.867, 7.792], [7.76, 7.081, 4.161], [5.646, 7.552, 9.153], [2.794, 4.707, 10.41], [0.651, 3.633, 9.17], [7.203, 1.686, 7.237], [3.818, 2.447, 7.013], [10.367, 9.533, 5.598], [9.884, 6.91, 6.017], [7.868, 10.271, 4.191], [1.844, 8.981, 3.594], [6.931, 5.081, 7.582], [2.352, 1.116, 1.211], [2.871, 8.539, 7.341], [6.037, 0.278, 2.032], [6.026, 5.188, 10.313], [8.815, 1.064, 1.73], [9.697, 1.2, 5.955], [3.147, 1.82, 9.872], [6.099, 8.504, 2.755], [7.689, 7.404, 7.16], [10.803, 5.661, 3.88], [9.408, 4.096, 1.253], [6.101, 5.155, 5.317], [2.831, 10.052, 9.719], [8.294, 4.33, 4.182], [8.963, 4.013, 6.798], [4.171, 10.219, 4.068], [8.124, 10.029, 7.062], [6.801, 5.808, 2.16], [10.739, 1.373, 10.735], [0.887, 4.97, 7.063], [0.98, 1.459, 7.179], [8.569, 4.689, 9.575], [5.069, 7.943, 5.518], [0.261, 10.469, 2.075], [2.311, 10.548, 5.714], [5.033, 4.649, 3.219], [0.31, 7.356, 8.443], [9.74, 6.75, 1.922], [11.03, 5.711, 10.654], [2.449, 7.277, 9.768], [9.444, 2.417, 8.627], [9.044, 8.965, 1.113], [5.122, 2.651, 4.81], [8.936, 7.944, 9.224], [3.683, 5.426, 8.069], [5.958, 0.029, 5.441], [1.795, 4.578, 3.171], [3.744, 3.265, 1.464], [5.473, 0.695, 10.474], [7.602, 2.663, 10.535], [8.12, 10.937, 10.595], [3.681, 7.134, 3.614], [8.005, 6.666, 0.112], [4.54, 11.029, 7.506], [0.198, 9.207, 10.469], [5.742, 3.269, 8.498], [1.555, 7.044, 5.309], [0.234, 3.443, 5.207], [3.116, 4.565, 5.363], [6.822, 3.022, 1.992], [2.949, 1.577, 3.951], [0.787, 3.435, 0.961], [7.601, 1.888, 4.395], [0.488, 0.712, 4.255], [4.304, 6.946, 0.849]], "Ta": [[6.075, 10.227, 3.543], [1.689, 8.839, 8.781], [1.219, 5.151, 5.101], [7.922, 0.477, 5.906], [2.471, 3.019, 0.21], [7.28, 1.099, 0.614], [6.642, 3.499, 3.831], [0.479, 0.037, 6.062], [7.773, 3.362, 8.257]], "Zr": [[8.184, 5.795, 5.804], [3.058, 8.466, 5.236], [1.363, 5.604, 8.983], [1.979, 10.969, 2.984], [4.763, 1.569, 8.663], [10.881, 3.094, 7.239], [4.063, 0.883, 5.607], [10.108, 7.566, 10.847], [5.621, 6.571, 3.866], [4.322, 6.23, 10.056], [0.174, 5.274, 1.866], [4.702, 4.318, 6.845], [7.872, 7.526, 2.009], [7.435, 4.584, 0.639], [3.459, 3.499, 3.531], [10.128, 10.709, 0.5], [2.92, 7.819, 1.914], [3.637, 0.038, 0.127], [7.405, 6.507, 9.106], [9.676, 8.407, 7.299], [10.158, 3.211, 10.486]]}}, "structure_relaxed_by_dft": {"cubic_cell_side_angstrom": 11.019, "positions_angstrom": {"La": [[10.671, 8.053, 3.825], [5.819, 9.008, 7.346], [9.775, 2.329, 3.606]], "O": [[1.083, 7.076, 1.564], [3.316, 9.771, 1.559], [0.373, 9.874, 7.778], [7.757, 7.084, 4.156], [5.651, 7.558, 9.157], [2.807, 4.715, 10.412], [0.709, 3.596, 9.164], [7.12, 1.635, 7.355], [3.879, 2.446, 7.008], [10.336, 9.513, 5.592], [9.883, 6.877, 6.02], [7.86, 10.283, 4.239], [1.832, 8.97, 3.555], [6.937, 5.125, 7.576], [2.334, 1.112, 1.167], [2.895, 8.543, 7.321], [6.052, 0.278, 2.036], [6.024, 5.204, 10.33], [8.82, 1.062, 1.722], [9.678, 1.194, 6.02], [3.254, 1.817, 9.841], [6.085, 8.498, 2.759], [7.7, 7.423, 7.168], [10.781, 5.646, 3.873], [9.403, 4.069, 1.264], [6.083, 5.126, 5.298], [2.845, 10.018, 9.722], [8.276, 4.338, 4.177], [8.924, 3.984, 6.785], [4.175, 10.192, 4.089], [8.107, 10.019, 7.085], [6.775, 5.804, 2.162], [10.77, 1.378, 10.714], [0.874, 4.949, 7.052], [1.02, 1.471, 7.149], [8.54, 4.684, 9.59], [5.05, 7.896, 5.499], [0.259, 10.463, 2.056], [2.286, 10.528, 5.68], [5.002, 4.644, 3.204], [0.347, 7.343, 8.389], [9.696, 6.686, 1.941], [10.999, 5.661, 10.62], [2.443, 7.274, 9.778], [9.434, 2.436, 8.637], [9.087, 8.948, 1.173], [5.086, 2.607, 4.74], [8.98, 7.919, 9.24], [3.636, 5.454, 8.058], [5.94, 0.045, 5.449], [1.791, 4.606, 3.152], [3.735, 3.227, 1.43], [5.53, 0.654, 10.444], [7.563, 2.654, 10.518], [8.139, 10.896, 10.58], [3.648, 7.135, 3.573], [8.015, 6.671, 0.127], [4.515, 10.999, 7.489], [0.208, 9.192, 10.443], [5.729, 3.352, 8.497], [1.55, 7.04, 5.293], [0.22, 3.429, 5.193], [3.1, 4.548, 5.347], [6.824, 3.015, 2.005], [2.905, 1.573, 3.934], [0.799, 3.436, 0.956], [7.591, 1.91, 4.458], [0.447, 0.71, 4.244], [4.298, 6.96, 0.868]], "Ta": [[6.073, 10.219, 3.558], [1.697, 8.828, 8.764], [1.203, 5.145, 5.102], [7.882, 0.487, 5.949], [2.463, 2.987, 0.155], [7.277, 1.084, 0.604], [6.609, 3.508, 3.841], [0.453, 0.039, 6.055], [7.753, 3.395, 8.266]], "Zr": [[8.179, 5.794, 5.788], [3.042, 8.459, 5.214], [1.38, 5.59, 8.962], [1.961, 10.967, 2.951], [4.895, 1.554, 8.621], [10.869, 3.064, 7.227], [4.021, 0.875, 5.607], [10.125, 7.539, 10.895], [5.575, 6.561, 3.832], [4.317, 6.234, 10.07], [0.173, 5.259, 1.858], [4.674, 4.349, 6.841], [7.858, 7.522, 2.023], [7.425, 4.571, 0.652], [3.431, 3.483, 3.482], [10.131, 10.699, 0.467], [2.869, 7.843, 1.879], [3.671, 0.046, 0.109], [7.416, 6.529, 9.118], [9.668, 8.389, 7.301], [10.175, 3.225, 10.472]]}}, "run_times": ["melt and quench on the learned potential PET-MAD-S 1.6 (with VASP's single points, to correct its pressure), 6 runs (97 to 103 atoms): 6,310 to 9,721 s each on 4 vCPUs (AMD EPYC).", "r²SCAN+rVV10 relaxation in VASP, 6 runs (97 to 103 atoms): 1,111 to 4,047 s each on 16 vCPUs (AMD EPYC, Intel Xeon).", "r²SCAN response to a field in VASP, 4 runs (97 to 103 atoms): 1,891 to 4,291 s each on 16 vCPUs (AMD EPYC, Intel Xeon).", "r²SCAN+rVV10 force constants in VASP, 4 runs (97 to 103 atoms): 681 to 1,149 s each on 16 vCPUs (AMD EPYC, Intel Xeon).", "r²SCAN+rVV10 elastic constants in VASP, 6 runs (97 to 103 atoms): 666 to 3,543 s each on 16 vCPUs (AMD EPYC, Intel Xeon).", "HSE06 levels in VASP, 4 runs (97 to 103 atoms): 261 to 406 s each on 16 vCPUs (AMD EPYC, Intel Xeon).", "r²SCAN optical spectrum in VASP, 4 runs (97 to 103 atoms): 1,055 to 1,449 s each on 16 vCPUs (AMD EPYC).", "r²SCAN response to a field in VASP (again, by damped steps, as the Born charges had missed their sum rule) (97 atoms): 2,878 s on 16 vCPUs (Intel Xeon)."]}